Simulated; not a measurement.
{"formula": "Ti3Pd2Zn", "space_group": "Pmmm", "property": "magnetic ground state among collinear orders", "method": {"name": "r²SCAN", "program": "dft", "known_error": "On metals with no moment on V to Ni or in an f shell in our tests, it told rightly whether a magnet has a net moment or is an antiferromagnet in 4 of 7, gave moments to 7 of 18 that have no magnetic order, and made weak magnets' moments several times too large. Its competing phases and elements may have used any of our builds. Put on one zero, their energies agreed within 0.13 meV per atom in nine of ten, but about one magnetic run in fifty ended in another state."}, "notes": ["The moments are spins alone, and a site's is that within a sphere whose radius is about 0.4 of its atom's shortest bond.", "A label such as Ti1 counts that element's sites, in the structure's order.", "r²SCAN can give a metal moments that are too large, or that the real one lacks, and can choose the wrong order."], "caution": "Some of these results are doubtful; see the notes after them.", "structure": {"cell": {"a": 2.825, "b": 3.887, "c": 8.421}, "sites": [["Ti", "1a", 0, 0, 0], ["Ti", "2q", 0, 0, 0.3347], ["Pd", "2t", 0.5, 0.5, 0.1694], ["Zn", "1h", 0.5, 0.5, 0.5]], "relaxed_in": "r²SCAN", "starting_structure": "a calculated one from the Alexandria database"}, "values": {"magnetic_order": "antiferromagnetic", "kind_of_order_is_decided_in_this_method": true, "net_moment_μB_per_formula_unit": 0.0, "site_moments_μB": {"Ti1": [0.7, -0.7], "Ti2": [0.71, -0.71]}, "list_of_orders": [{"order": "the ground state's order (spins opposed in none of the Ti2–Ti2 pairs at 2.78 Å, none of the Ti1–Ti2 pairs at 2.82 Å and all of the Ti1–Ti1 pairs at 3.89 Å)", "energy_meV_per_magnetic_atom": -5.4}, {"order": "parallel spins", "energy_meV_per_magnetic_atom": 0}, {"order": "spins opposed in all of the Ti2–Ti2 pairs at 2.78 Å, none of the Ti1–Ti2 pairs at 2.82 Å and all of the Ti1–Ti1 pairs at 3.89 Å", "energy_meV_per_magnetic_atom": 4.6}]}, "ground_state": {"method": "r²SCAN", "program": "dft", "energy_above_hull_meV_per_atom": 45}, "notes_on_the_results": {"notes": ["By their coarse meshes of k-points, the list's energies can be several meV off.", "The crystal's relaxation began in space group P4/mmm with 6 atoms in the primitive cell, and didn't keep that symmetry.", "Spins are parallel out to 2.83 Å, and opposed in all of the Ti1–Ti1 pairs at 3.89 Å and in all of the Ti2–Ti2 pairs at 3.89 Å. The spins form alternating (010) layers, 3.9 Å apart. In the usual tetragonal axes of the undistorted crystal, they are (100) layers.", "This is the lowest state found from 31 collinear starts. The list's distances and energies, per Ti, are from rougher runs with fewer k-points, on one structure close to the final one. With the two compared states relaxed and with the full k-points, this state lies 7.4 meV per Ti below parallel spins. The list leaves out further states, from +8.0 up.", "Parallel spins gain 90 meV per Ti by a distortion that changes the crystal's symmetry, to which an opposed order led, and the comparison allows for that."]}}